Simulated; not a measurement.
{"formula": "NpRu2", "space_group": "Fd-3m", "property": "magnetic ground state among collinear orders", "method": {"name": "r²SCAN", "program": "dft", "known_error": "On compounds of Ce, Yb and the actinides in our tests, it told rightly whether a magnet has a net moment or is an antiferromagnet in 29 of 41, and gave moments to 30 of 43 that have no magnetic order."}, "notes": ["The moments are spins alone, and a site's is that within a sphere whose radius is about 0.4 of its atom's shortest bond.", "The values with spin–orbit coupling rest on a further run, with no atom moved and the spins started along c. All the others leave it out.", "The polarisation is averaged over about 0.1 eV.", "A partly filled 5f shell has several states in r²SCAN, and a calculation can end in one that is up to 0.1 eV per atom above the lowest, with another gap and another ranking of the magnetic orders. In our tests, r²SCAN's volumes for metals with moments on uranium, plutonium or americium ran from 6% too small to 15% too large.", "The moments on neptunium are the spins alone, without the orbital moment, which opposes the spin and is usually as large or larger. The real moments on neptunium, and their order, may be quite different, and in many such metals they vanish.", "The fillings of the 5f orbitals in these states weren't compared, so some of the difference between them may not be a coupling of the spins.", "DFT can miss strong correlation in the 5f bands of neptunium, so the real states at the Fermi level may be quite different.", "The magnetic orders were compared without spin–orbit coupling, which is strong on Ru, and can change which is lowest.", "r²SCAN can give a metal moments that are too large, or that the real one lacks, and can choose the wrong order."], "caution": "Some of these results are doubtful; see the notes after them.", "structure": {"origin_choice": 2, "cell": {"a": 7.508}, "sites": [["Np", "8a", 0.125, 0.125, 0.125], ["Ru", "16d", 0.5, 0.5, 0.5]], "relaxed_in": "r²SCAN", "starting_structure": "a measured one from the Crystallography Open Database"}, "values": {"magnetic_order": "ferrimagnetic", "kind_of_order_is_decided_in_this_method": true, "net_moment_μB_per_formula_unit": 2.34, "magnetisation_T": 0.52, "site_moments_μB": {"Np": 3.54, "Ru": -0.81}, "spin_polarisation_at_fermi_level_percent": 45, "with_spin_orbit": {"sizes_of_spin_moments_μB": {"Np": 3.3, "Ru": 0.78}, "net_spin_moment_μB_per_formula_unit": 2.17}, "without_it_on_the_same_k_points": {"sizes_of_spin_moments_μB": {"Np": 3.54, "Ru": 0.82}, "net_spin_moment_μB_per_formula_unit": 2.33}, "list_of_orders": [{"order": "parallel spins on Np with Ru opposed", "energy_meV_per_magnetic_atom": 0}, {"order": "spins opposed in 1/4 of the Np–Np pairs at 3.25 Å and 7/12 at 6.23 Å", "energy_meV_per_magnetic_atom": 110}, {"order": "spins opposed in 3/4 of the Np–Np pairs at 3.25 Å and 1/4 at 6.23 Å", "energy_meV_per_magnetic_atom": 128}, {"order": "spins opposed in all of the Np–Np pairs at 3.25 Å and all at 6.23 Å", "energy_meV_per_magnetic_atom": 144}]}, "ground_state": {"method": "r²SCAN", "program": "dft", "energy_above_hull_meV_per_atom": 0}, "notes_on_the_results": {"notes": ["By their coarse meshes of k-points, the list's energies can be several meV off.", "This is the lowest state found from seven collinear starts. The list's distances and energies, per Np, are from rougher runs with fewer k-points, on the structure relaxed from parallel spins. With the two compared states relaxed and with the full k-points, the best other state of short period whose large spins aren't parallel lies 123 meV per Np higher. An order that turns over less often, as with two layers up and two down, lies closer to parallel spins, at +110 meV per Np in the rougher runs, but isn't counted as the best other state. The list leaves out further states, from +148 up."]}}